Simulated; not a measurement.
{"formula": "Pt6Cu5Sn", "space_group": "Cmmm", "property": "electric field gradients and quadrupole couplings", "method": {"name": "r²SCAN", "program": "dft", "known_error": "These runs use's own PAW data, which differ from the ground state's."}, "notes": ["The gradients are for atoms at rest. Vzz is the tensor's principal value of largest size. A coupling is the size of eQVzz/h, for the isotope's tabulated quadrupole moment Q (Stone, IAEA, INDC(NDS)-0833, 2021). A site's number counts its element's sites in the structure's order.", "Spin–orbit coupling is left out, which can move the gradients at and beside Pt and Sn. In our tests it moved some heavy elements' by next to nothing, and Bi's in Bi₂Se₃ by over half."], "caution": "Some of these results are doubtful; see the notes after them.", "structure": {"cell": {"a": 3.987, "b": 11.906, "c": 7.131}, "sites": [["Pt", "4k", 0, 0, 0.2429], ["Pt", "8n", 0, 0.3315, 0.2421], ["Cu", "2b", 0.5, 0, 0], ["Cu", "4i", 0, 0.166, 0], ["Cu", "4j", 0, 0.1753, 0.5], ["Sn", "2c", 0.5, 0, 0.5]], "relaxed_in": "r²SCAN", "starting_structure": "a guess, made by putting other elements into a known structure and scaling its cell"}, "values": {"sites": {"Pt1": {"Vzz_1e21_V_per_m2": 12.9, "asymmetry": 0.72, "Vzz_axis": "along c"}, "Pt2": {"Vzz_1e21_V_per_m2": 10.5, "asymmetry": 0.4, "Vzz_axis": "at 32° to its shortest bond (to Cu)"}, "Cu1": {"Vzz_1e21_V_per_m2": -0.43, "asymmetry": 0.53, "isotope": "63Cu", "quadrupole_coupling_size_MHz": 2.3, "highest_NQR_line_MHz": 1.2}, "Cu2": {"Vzz_1e21_V_per_m2": 0.67, "asymmetry": 1.0, "isotope": "63Cu", "quadrupole_coupling_size_MHz": 3.57, "highest_NQR_line_MHz": 2.06}, "Cu3": {"Vzz_1e21_V_per_m2": -1.37, "asymmetry": 0.44, "isotope": "63Cu", "quadrupole_coupling_size_MHz": 7.3, "highest_NQR_line_MHz": 3.77}, "Sn": {"Vzz_1e21_V_per_m2": -7.15, "asymmetry": 0.07}}}, "ground_state": {"method": "r²SCAN", "program": "dft", "energy_above_hull_meV_per_atom": 0, "magnetic_order": "none"}, "notes_on_the_results": {"notes": ["By Löwdin's projections in the DFT code, Pt1's d orbitals hold 9.16 electrons, and dxy + dx²−y² − (dxz + dyz)/2 − dz² is −0.07, with z along the axis of Vzz; Pt2's d orbitals hold 9.17 electrons, and dxy + dx²−y² − (dxz + dyz)/2 − dz² is −0.06, with z along the axis of Vzz. These counts move charge from anions to cations, so they compare only between sites with like neighbours, and to about 0.03 electron. A positive imbalance makes Vzz more positive, but uneven p orbitals, which aren't counted, often outweigh it.", "The gradient at Pt1 and Pt2 is what is left of large parts that cancel.", "At Cu1, Cu2, Cu3 and Sn, a coarser mesh of k-points may change the gradient by up to a quarter, or by 0.04 × 10²¹ V/m² where it is small.", "We haven't compared a gradient at Pt1 and Pt2 with measurement, so the known error doesn't cover it.", "Where the asymmetry is near 1, Vzz's sign and axis say little."]}, "run_times": {"this_property": ["r²SCAN single point with electric field gradients (12 atoms, 1,120 k-points): 39 s on 4 vCPUs (AMD EPYC).", "r²SCAN single point with electric field gradients on a coarser k-mesh as a check (12 atoms, 540 k-points): 70 s on 4 vCPUs (Intel Xeon).", "r²SCAN single point (12 atoms, 540 k-points): 17 s on 16 vCPUs (Intel Xeon).", "Together these used 12 vCPU-minutes."]}}